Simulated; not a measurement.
{"material": "amorphous Hf₆₆Ba₂₂Al₁₂ oxide", "family": "amorphous high-κ oxides", "design": {"base": "Hf", "second": "Ba", "second_percent": 22, "third": "Al", "third_percent": 12, "fourth": null, "fourth_percent": 0, "nitrogen": 0}, "nominal_atomic_percent": {"Al": 4.41, "Ba": 8.09, "Hf": 24.26, "O": 63.24}, "method": "One cell of this glass, which learned potentials quenched from the melt and DFT then relaxed. One cell's values scatter about the glass's. Springs kept the hot anions from pairing. So fast a quench leaves more disorder than a real glass has, and the composition may really crystallise or unmix. VASP then calculated the cells in r²SCAN+rVV10 at one k-point, without spin. A cell counts as relaxed if no force is over 0.15 eV/Å. A learned potential proposes how the ions follow a strain or a field, and directions in which it slides are pinned. That can leave one cell's modulus a fifth too high. The moduli are Voigt's averages, an upper bound. Neighbours are counted within 1.32 times the cation's usual distance to its three nearest anions, and their means are over the cations. The mean bond length averages each kind of bond's median. The formation energy is from the elements' crystals and molecules, whose runs had their own cutoff and k-meshes, with no correction. The electrons' responses are plain r²SCAN's. The spectrum is of independent electrons on a finer mesh, with the empty bands raised by HSE06's shift. Tauc's line is fitted where α is 30,000 to 200,000 per cm, and no gap is given where it ends well below the cells' lowest transitions. The index is at 633 nm, from ε∞ in a finite field, with that spectrum's dispersion.", "check_against_measurements": {"summary": "Against measurements on dense films and bulk glasses of oxides and oxynitrides, this method's mean error, and its root-mean-square error in a change, were: density 1% low and 5% (45 cases); Young's modulus 18% low and 21% (29 cases); index 1% high and 3% (34 cases); dielectric constant κ 3% low and 37% (76 cases); Tauc gap 13% low and 23% (31 cases, and 1 with no value). Over amorphous materials of all sorts, they were 1% high and 2% for 50 bond lengths, and 1% high and 13% for 53 coordination numbers. No formation energy or thermal conductivity was compared.", "properties": {"density": {"bar": "met", "least_change_taken_as_resolved": "12%"}, "Young's modulus": {"bar": "missed, with an error in a change of 21% (23% among films), against a bar of 11% and 64% for predicting no change", "least_change_taken_as_resolved": "26%"}, "refractive index": {"bar": "missed, with an error in a change of 4.1% among films, against a bar of 3.5% and 19% for predicting no change", "least_change_taken_as_resolved": "7%"}, "dielectric constant κ": {"bar": "missed, with an error in a change of 37% (45% among films), against a bar of 15% and 90% for predicting no change", "least_change_taken_as_resolved": "57%"}, "Tauc gap": {"bar": "missed, with an error in a change of 23%, against a bar of 9% and 39% for predicting no change", "least_change_taken_as_resolved": "26%"}, "mean bond length": {"bar": "missed, with an error in a change of 2.7% among films, against a bar of 2% and 22% for predicting no change", "least_change_taken_as_resolved": "4%"}, "mean coordination number": {"bar": "missed, with an error in a change of 13% (15% among films), against a bar of 10% and 69% for predicting no change", "least_change_taken_as_resolved": "17%"}}}, "atoms_in_the_cell": {"Al": 4, "Ba": 8, "Hf": 24, "O": 62}, "density_g_per_cm3": 6.901, "youngs_modulus_gpa": 78.04, "mean_coordination": 5.806, "mean_bond_length_angstrom": 2.241, "formation_energy_ev_per_atom": -3.578, "static_dielectric_constant": 12.166, "refractive_index": 1.861, "tauc_gap_ev": 5.762, "bulk_modulus_gpa": 64.826, "shear_modulus_gpa": 30.03, "electronic_dielectric_constant": 3.375, "hse06_gap_between_levels_at_gamma_ev": 5.047, "failures": [], "structure_from_the_learned_potential": {"cubic_cell_side_angstrom": 11.609, "positions_angstrom": {"Al": [[8.696, 5.886, 6.472], [1.123, 1.917, 5.74], [2.822, 10.887, 6.448], [3.19, 7.813, 10.075]], "Ba": [[6.323, 8.847, 7.244], [9.146, 10.759, 1.405], [5.974, 8.009, 2.686], [1.402, 1.543, 1.563], [1.776, 8.387, 1.558], [2.203, 4.484, 3.753], [6.658, 2.321, 2.689], [1.934, 4.804, 7.828]], "Hf": [[11.423, 7.454, 4.557], [4.145, 2.642, 11.325], [10.148, 10.484, 6.683], [4.059, 5.488, 0.795], [0.374, 10.734, 3.978], [5.453, 5.457, 5.557], [7.459, 0.79, 6.618], [3.254, 7.718, 5.037], [7.325, 5.05, 0.356], [2.483, 11.042, 9.958], [0.936, 8.425, 7.565], [10.952, 11.056, 9.905], [9.092, 5.389, 3.619], [3.918, 11.14, 3.46], [4.404, 2.07, 5.378], [6.49, 7.982, 10.639], [9.957, 1.651, 4.004], [9.157, 5.113, 9.218], [9.963, 2.447, 7.678], [8.164, 2.036, 10.534], [4.905, 0.758, 8.79], [9.506, 8.031, 9.548], [5.653, 11.222, 0.434], [5.679, 3.844, 8.786]], "O": [[9.606, 6.761, 5.253], [2.612, 2.835, 5.937], [1.524, 0.141, 5.639], [7.32, 4.344, 9.862], [4.998, 3.805, 4.564], [4.984, 2.394, 7.509], [10.328, 9.389, 10.791], [9.429, 4.458, 7.279], [6.166, 11.337, 7.748], [2.701, 9.314, 10.878], [9.238, 3.485, 3.522], [9.094, 1.892, 5.939], [3.27, 11.401, 8.039], [11.285, 9.028, 3.182], [4.188, 11.361, 5.455], [8.329, 3.331, 0.445], [10.629, 6.344, 9.581], [2.92, 3.759, 0.91], [5.342, 7.451, 5.174], [9.634, 0.673, 10.764], [3.979, 6.201, 2.571], [4.136, 4.261, 9.872], [2.91, 6.712, 11.41], [5.601, 3.98, 0.678], [0.392, 2.381, 4.202], [10.498, 8.922, 8.035], [0.23, 2.559, 7.124], [10.927, 6.008, 3.201], [7.931, 1.858, 8.349], [7.857, 5.832, 2.144], [9.827, 3.228, 9.586], [7.533, 5.396, 5.198], [3.134, 1.492, 10.029], [8.212, 6.621, 10.749], [11.074, 0.336, 2.666], [3.409, 5.811, 5.761], [2.109, 7.397, 8.756], [5.747, 5.289, 7.461], [8.484, 0.762, 3.14], [11.605, 9.33, 5.722], [1.709, 7.172, 3.918], [5.805, 6.541, 0.331], [2.638, 9.1, 6.44], [5.563, 10.803, 2.43], [10.319, 0.284, 8.089], [3.734, 1.553, 3.569], [8.416, 6.719, 7.981], [6.519, 9.33, 0.435], [8.244, 10.521, 6.307], [7.243, 0.696, 0.264], [10.583, 0.016, 5.147], [6.335, 1.444, 5.207], [1.011, 10.272, 8.733], [7.729, 8.953, 9.419], [0.654, 6.846, 6.392], [4.706, 10.976, 10.281], [0.873, 0.054, 11.013], [4.88, 7.939, 9.524], [2.024, 10.925, 2.773], [3.742, 9.063, 3.633], [5.86, 2.09, 10.108], [4.29, 1.049, 0.914]]}}, "structure_relaxed_by_dft": {"cubic_cell_side_angstrom": 11.597, "positions_angstrom": {"Al": [[8.68, 5.882, 6.469], [1.119, 1.899, 5.74], [2.827, 10.865, 6.431], [3.2, 7.808, 10.071]], "Ba": [[6.291, 8.844, 7.259], [9.124, 10.726, 1.394], [6.001, 8.037, 2.69], [1.391, 1.551, 1.545], [1.738, 8.375, 1.543], [2.169, 4.482, 3.768], [6.654, 2.312, 2.688], [1.966, 4.801, 7.832]], "Hf": [[11.4, 7.442, 4.562], [4.149, 2.657, 11.316], [10.133, 10.459, 6.672], [4.071, 5.49, 0.829], [0.361, 10.72, 3.965], [5.447, 5.453, 5.542], [7.448, 0.779, 6.601], [3.272, 7.715, 4.994], [7.324, 5.054, 0.362], [2.475, 11.039, 9.937], [0.943, 8.418, 7.55], [10.932, 11.039, 9.879], [9.07, 5.375, 3.635], [3.905, 11.136, 3.436], [4.391, 2.064, 5.367], [6.498, 7.97, 10.637], [9.94, 1.64, 4.003], [9.159, 5.109, 9.208], [9.946, 2.436, 7.671], [8.147, 2.041, 10.517], [4.89, 0.761, 8.778], [9.507, 8.018, 9.557], [5.648, 11.215, 0.431], [5.699, 3.83, 8.763]], "O": [[9.572, 6.784, 5.257], [2.602, 2.831, 5.94], [1.524, 0.127, 5.625], [7.326, 4.341, 9.863], [4.996, 3.794, 4.562], [4.98, 2.39, 7.488], [10.318, 9.38, 10.799], [9.414, 4.45, 7.263], [6.159, 11.324, 7.744], [2.702, 9.312, 10.866], [9.192, 3.467, 3.529], [9.076, 1.885, 5.932], [3.268, 11.387, 8.018], [11.233, 9.016, 3.18], [4.184, 11.345, 5.431], [8.323, 3.334, 0.452], [10.635, 6.335, 9.602], [2.922, 3.77, 0.912], [5.355, 7.451, 5.158], [9.608, 0.661, 10.735], [3.986, 6.201, 2.616], [4.157, 4.259, 9.851], [2.93, 6.713, 11.412], [5.595, 3.981, 0.685], [0.384, 2.37, 4.207], [10.492, 8.923, 8.047], [0.226, 2.535, 7.124], [10.93, 5.955, 3.244], [7.909, 1.873, 8.339], [7.871, 5.846, 2.142], [9.821, 3.219, 9.574], [7.525, 5.382, 5.192], [3.144, 1.495, 10.006], [8.208, 6.617, 10.747], [11.055, 0.336, 2.655], [3.412, 5.815, 5.753], [2.125, 7.404, 8.745], [5.768, 5.286, 7.445], [8.46, 0.73, 3.163], [0.007, 9.318, 5.717], [1.698, 7.186, 3.914], [5.805, 6.543, 0.353], [2.65, 9.08, 6.413], [5.568, 10.81, 2.426], [10.292, 0.282, 8.07], [3.702, 1.558, 3.556], [8.425, 6.711, 7.985], [6.535, 9.336, 0.432], [8.232, 10.501, 6.28], [7.231, 0.711, 0.269], [10.579, 0.022, 5.152], [6.318, 1.429, 5.192], [1.01, 10.26, 8.706], [7.728, 8.943, 9.407], [0.633, 6.827, 6.398], [4.702, 10.967, 10.269], [0.861, 0.063, 10.983], [4.888, 7.931, 9.518], [2.009, 10.902, 2.76], [3.751, 9.057, 3.589], [5.858, 2.097, 10.093], [4.264, 1.043, 0.904]]}}, "run_times": ["melt and quench on the learned potential PET-MAD-S 1.6 (with VASP's single points, to correct its pressure), 6 runs (98 to 103 atoms): 6,287 to 7,552 s each on 4 vCPUs (AMD EPYC).", "r²SCAN+rVV10 relaxation in VASP, 6 runs (98 to 103 atoms): 412 to 1,715 s each on 16 vCPUs (AMD EPYC, Intel Xeon).", "r²SCAN response to a field in VASP, 4 runs (98 to 103 atoms): 786 to 3,692 s each on 16 vCPUs (AMD EPYC, Intel Xeon).", "r²SCAN+rVV10 force constants in VASP, 4 runs (98 to 103 atoms): 591 to 1,245 s each on 16 vCPUs (Intel Xeon).", "r²SCAN+rVV10 elastic constants in VASP, 5 runs (98 to 103 atoms): 779 to 2,146 s each on 16 vCPUs (AMD EPYC, Intel Xeon).", "HSE06 levels in VASP, 4 runs (98 to 103 atoms): 287 to 477 s each on 16 vCPUs (AMD EPYC, Intel Xeon).", "r²SCAN optical spectrum in VASP, 4 runs (98 to 103 atoms): 766 to 1,130 s each on 16 vCPUs (AMD EPYC).", "r²SCAN+rVV10 elastic constants in VASP, with no result: 1,527 s on 16 vCPUs (Intel Xeon)."]}